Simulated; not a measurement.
{"material": "amorphous Ge₃₄Sb₁₃S₃₀Te₂₃", "nominal_atomic_percent": {"Ge": 34.0, "S": 30.0, "Sb": 13.0, "Te": 23.0}, "how_its_cells_were_made": "A learned potential (a NEP) cooled 6 melts of about 100 atoms (starting temperature 1200 K) at 0.7 K/ps, under 0.3 GPa, and another, PET-MAD, annealed them. VASP, in r²SCAN+rVV10 without spin, then relaxed each glass's atoms and volume at 0 K. The melts were cooled under a load, which was chosen to bring six trial glasses near their measured densities. So fast a quench leaves more disorder than a real glass has, and the composition may really crystallise or unmix.", "cell": "Number 3 of 6. One cell's values scatter about the glass's.", "atoms_in_the_cell": {"Ge": 34, "S": 30, "Sb": 12, "Te": 23}, "structure": {"method": "A learned potential's quench, last relaxed in r²SCAN+rVV10 by our DFT code.", "cubic_cell_side_angstrom": 14.107, "positions_angstrom": {"Ge": [[12.9, 0.45, 10.57], [1.86, 10.64, 0.95], [13.32, 7.55, 11.83], [4.13, 11.95, 3.24], [13.91, 10.32, 13.59], [5.23, 0.04, 3.97], [2.07, 9.21, 10.12], [11.65, 0.03, 7.46], [11.98, 11.74, 0.26], [12.35, 13.02, 2.31], [5.64, 1.55, 7.07], [2.85, 6.75, 13.13], [5.23, 11.94, 8.46], [7.89, 1.08, 6.24], [8.67, 11.0, 6.58], [7.57, 4.5, 7.14], [9.84, 9.82, 10.05], [6.31, 6.36, 1.37], [12.18, 6.14, 1.93], [0.52, 13.88, 2.45], [8.54, 4.17, 10.59], [5.53, 2.12, 10.66], [6.14, 0.44, 0.72], [6.37, 10.0, 9.57], [13.4, 6.52, 8.79], [11.28, 6.49, 10.39], [12.9, 11.2, 5.98], [7.63, 13.58, 11.27], [11.24, 13.58, 12.88], [5.57, 10.45, 4.82], [4.6, 8.35, 12.46], [8.54, 11.77, 2.34], [12.32, 7.89, 5.42], [4.81, 0.32, 9.0]], "S": [[7.46, 6.23, 5.67], [7.59, 0.24, 4.17], [10.98, 0.78, 2.07], [4.45, 1.13, 2.13], [11.41, 12.89, 10.73], [11.61, 0.62, 5.33], [4.33, 1.62, 5.31], [0.38, 2.07, 2.44], [0.38, 7.97, 4.98], [13.25, 8.13, 14.03], [8.33, 5.65, 8.92], [0.04, 10.65, 2.57], [11.72, 4.28, 3.41], [4.78, 8.91, 6.35], [8.1, 9.32, 8.24], [9.02, 3.05, 6.23], [0.24, 4.72, 14.04], [13.77, 4.46, 9.81], [12.25, 1.7, 8.81], [10.07, 6.1, 0.63], [5.57, 3.73, 7.72], [12.51, 1.36, 12.58], [11.79, 9.44, 6.95], [1.48, 7.06, 11.34], [7.88, 2.11, 10.06], [7.57, 4.67, 12.61], [9.71, 7.82, 11.26], [13.13, 12.49, 7.84], [6.41, 11.98, 6.46], [10.7, 4.34, 11.21]], "Sb": [[1.85, 2.88, 0.14], [8.66, 5.95, 2.74], [9.5, 3.69, 13.87], [2.21, 0.04, 8.19], [12.26, 2.77, 1.54], [4.97, 6.59, 5.56], [11.02, 12.45, 4.53], [1.39, 6.5, 1.3], [5.54, 3.86, 0.49], [1.8, 3.83, 8.8], [0.41, 5.01, 5.27], [1.15, 10.54, 4.76]], "Te": [[3.44, 10.62, 12.03], [7.91, 9.59, 4.0], [3.73, 4.45, 12.29], [1.96, 6.25, 7.31], [1.61, 13.48, 4.75], [4.54, 7.57, 2.9], [0.84, 2.54, 6.5], [5.12, 14.07, 12.37], [11.99, 5.56, 6.62], [8.86, 0.22, 13.57], [1.75, 13.27, 0.27], [6.03, 11.81, 1.2], [7.72, 10.74, 11.69], [11.1, 8.32, 3.21], [3.15, 4.35, 2.2], [6.8, 8.29, 13.82], [9.1, 13.63, 8.06], [8.04, 3.18, 2.22], [13.56, 10.09, 10.93], [1.34, 14.07, 10.86], [9.82, 10.31, 0.38], [2.75, 11.38, 7.83], [5.07, 7.71, 9.95]]}}, "density": {"method": "The volume that VASP's r²SCAN+rVV10 gave after the learned potential's quench.", "known_error": "It was about 4% under the measured density in 32 chalcogenide glasses and films.", "g_per_cm3": 4.63}, "thermal_conductivity": {"method": "Calculated by the harmonic theory of Allen and Feldman, in r²SCAN+rVV10 without spin, by our plane-wave PAW DFT code. That relaxed the cell's atoms again at its volume, to 0.003 eV/Å, and found its force constants by perturbation theory, at 300 eV and Γ. They were interpolated to 4×4×4 wavevectors, with the long-ranged forces of the Born charges. A mode's diffusivity sums its couplings to the others by the heat flux, and we gave that sum's delta function a Gaussian's standard deviation of 0.44 meV, which is four spacings of the lower half of the modes. The modes have Bose–Einstein statistics, and the structure is frozen at every temperature. Anharmonicity, the long free paths of sound waves, any electrons' heat and a film's interfaces are left out.", "known_error": "It usually reads low, and it failed its check on changes. For about 35 chalcogenide glasses and films at room temperature, it gave a median of about 0.75 of the measured value, and 0.6 to 1.15 for eight in ten. Most bulk selenides read about 0.7, as did Ge₂Sb₂Te₅, the best-measured film, while one laboratory's films and two Te-rich glasses mostly read high. It followed the changes among bulk Ge–Ga–Se glasses, but among like tellurides it did worse than assuming none. Other temperatures are unchecked, and many such glasses soften or crystallise below 600 K.", "cautions": ["Some of these results are doubtful; see the notes after them."], "at_300_k_w_per_m_k": 0.171, "along_x_y_and_z_at_300_k_w_per_m_k": [0.158, 0.18, 0.177], "by_temperature_w_per_m_k": {"100 K": 0.152, "150 K": 0.163, "200 K": 0.168, "250 K": 0.17, "300 K": 0.171, "400 K": 0.173, "500 K": 0.174, "600 K": 0.174}, "notes_on_the_results": {"cautions": ["In this cell, some interpolated modes away from Γ are imaginary, and are left out."]}}, "dielectric_response": {"method": "Perturbation theory in r²SCAN+rVV10 by our DFT code, on one shifted k-point, with the ions' part from the harmonic modes at Γ. One soft mode can dominate that part in a cell.", "known_error": "These weren't checked against measurements, and defect levels in a quenched cell's gap can inflate them. In 99 chalcogenide cells the electronic constant was a median 6% above that of a method in VASP, and the static one 9%. In this cell, the program warned that the k-points may be too few for this response.", "electronic_dielectric_constant": 11.6, "static_dielectric_constant": 22.1, "mean_born_charges_e": {"Ge": 2.03, "S": -2.21, "Sb": 2.63, "Te": -1.49}}, "run_times": ["r²SCAN+rVV10 relaxation, perturbation theory with a field and Allen–Feldman sums in our DFT code (99 atoms): 764 s on 16 vCPUs (AMD EPYC)."]}